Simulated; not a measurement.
{"stack_from_the_bottom_up": "Ru(0001) | Zr-terminated Zr2Si(110)", "subject": "The electrical resistance and the adhesion of a clean, sharp join of two conductors, as at the floor of a via in a chip's wiring.", "series": ["Sharp joins with Ru(0001) (what changes is the other conductor, and with it the match of the lattices)", "Sharp joins with Zr-terminated Zr2Si(110) (what changes is the other conductor, and with it the match of the lattices)"], "method": {"structure": "Plane-wave PAW r²SCAN in our DFT code, at 0 K, with a smooth cutoff centred on 450 eV and no spin–orbit coupling. The slab has 34 atoms and 25 Å², with vacuum beyond it and a dipole correction. Its crystals share one plane lattice, at which each bulk was relaxed along the normal. Each lead's outer planes keep that bulk's spacing, and the upper ones move as one block. The rest was relaxed with 28 k-points in the plane and 0.2 eV of Gaussian smearing, without spin.", "search": "The learned potentials PET-MAD-XS and PET-MAD proposed forms, in 495 relaxations and short anneals. Those varied each crystal's translation and twin, and the number of each lead's atoms at its face (by whole formula units), which come from or go to its bulk. 2 of 2 independent searches ended within 0.01 J/m² of PET-MAD's lowest. r²SCAN relaxed 3 forms, and the lowest that kept both leads' crystals whole is given. The faces, their terminations and orientation, and the repeat were chosen, and not searched. Each material's atoms were kept near their own face, so deeper mixing and reaction weren't tried.", "resistance": "Landauer transmission at zero bias between two semi-infinite perfect crystals, from plane-wave PAW DFT in our DFT code, in r²SCAN, PBEsol and LAK (the meta-GGA of Lebeda, Aschebrock and Kümmel), all on one structure. The junction's potential comes from a slab of 69 atoms, with about 15 Å or more of each crystal, k-points that span 38 Å or more, a Gaussian smearing of 0.1 eV and no search for lower electronic states. Each crystal's potential comes from a bulk run of its own. The plane waves fade out smoothly around 450 eV in r²SCAN, 360 eV in PBEsol and 570 eV in LAK. The conductance per area, G, is averaged over the electrons' energies at 300 K, with the atoms at rest, and is summed over 202 inequivalent k-points in r²SCAN, on a fixed mesh of 20×20. With G₁ and G₂ the perfect crystals' ballistic conductances, the specific resistance is 1/G − (1/G₁ + 1/G₂)/2, a formula that takes the arriving electrons' directions to be randomised. 1 fΩ m² is 10⁻¹⁵ Ω m².", "adhesion": "The work of adhesion parts two materials. A bare lead is left with a perfect, pure face, for which any atoms come from or go to its bulk. Each half keeps the stack's plane lattice, and was shaken and relaxed by r²SCAN, with no search for reconstructions. The energies are single points with 70 k-points and 0.15 eV of smearing, extrapolated to none, each with a search for lower electronic states, which tries other magnetic orders in r²SCAN only. PBEsol and RPBE use r²SCAN's structures, scaled evenly to their own mean volume of the two leads."}, "checks_and_errors": {"resistance": "This method missed its lab check. On sharp joins of 27 pairs of elemental metals, the main method differed from the resistances measured in cold, mostly sputtered multilayers by a factor of 1.8 on average, with 16 too high, and several off by over threefold. A magnet counted by a quarter of the sum of its two spins' resistances. Without the 4 pairs that mix most in those samples the mean factor was 1.6. Where two pairs' measurements differ by over 75%, it ordered them rightly 83% of the time. Through a layer of h-BN it was many orders of magnitude under the one measurement, whose transferred sheet may not have been in clean contact. We found no usable measurement for a conducting liner, a residue or a compound's join. As a second code, SIESTA with TBtrans repeated 88 of our smaller junctions in PBEsol, on the same structures and by the same formula. Of those, 53 had a liner or residue, and 81 were drawn at random. It gave no result on 2 more. It hadn't finished 2 more. Our DFT code's whole resistance differed from SIESTA's by a median 1.9%, and by at most 17%.", "adhesion": "Works of adhesion missed our lab check, on 12 similar pairs, nearly all with Cu. Clean cells at 0 K differed from the measurements, most of which were made hot, by 99% of their size on average (10 too high).", "our_tests_of_these_stacks": "In 12 stacks, longer leads with refined k-points moved the resistance by under 4%, but by 9% through graphene. In eight, denser k-points moved the work by under 1%. Relaxing 4 Å more of each lead moved the work by up to 3%, and the resistance by up to 4% in six joins and by 5, 9 and 21% through three crystalline films. In 12 joins drawn at random, a search of twice the effort from another seed found a form over 0.01 J/m² lower once, by 0.02 J/m². Another orientation can change both values far more. ", "limits": "A real join is often rough, mixed or contaminated. A small repeat has no widely spaced misfit dislocations, and fixes the crystals' orientation and strain."}, "layers_in_r²SCAN": {"lower Ru": {"crystal": "hcp", "surface_cells": 4, "principal_strains_in_the_plane_percent": [0.0, -1.0], "strain_along_the_normal_percent": 0.3}, "upper Zr2Si": {"crystal": "CuAl2 type", "surface_cells": 1, "principal_strains_in_the_plane_percent": [1.0, 0.0], "strain_along_the_normal_percent": -0.3, "least_angle_between_its_closest_rows_and_those_of_the_crystal_below_deg": 27}, "atoms_added_to_the_lower_and_the_upper_lead's_perfect_face": [-2, 0]}, "resistance": {"by_method": {"r²SCAN": {"specific_resistance_fOhm_m2": 4.83, "conductance_per_fOhm_m2": 0.1467, "perfect_crystal's_ballistic_conductance_per_fOhm_m2": {"lower Ru": 1.67, "upper Zr2Si": 0.296}, "percent_of_channels_reflected": {"lower Ru": 91.2, "upper Zr2Si": 50.4}, "percent_that_must_reflect_for_want_of_a_channel_at_the_same_wavevector_of_this_cell": {"lower Ru": 83.0, "upper Zr2Si": 6.0}, "change_in_the_resistance_on_every_other_k_point_percent": 3.7}, "PBEsol": {"specific_resistance_fOhm_m2": 4.36, "conductance_per_fOhm_m2": 0.1608, "perfect_crystal's_ballistic_conductance_per_fOhm_m2": {"lower Ru": 1.68, "upper Zr2Si": 0.32}, "percent_of_channels_reflected": {"lower Ru": 90.5, "upper Zr2Si": 49.7}, "percent_that_must_reflect_for_want_of_a_channel_at_the_same_wavevector_of_this_cell": {"lower Ru": 82.0, "upper Zr2Si": 3.0}, "program's_estimate_of_the_k_sum's_error_in_the_conductance_percent": 0.8}, "LAK": {"specific_resistance_fOhm_m2": 5.34, "conductance_per_fOhm_m2": 0.1352, "perfect_crystal's_ballistic_conductance_per_fOhm_m2": {"lower Ru": 1.68, "upper Zr2Si": 0.285}, "percent_of_channels_reflected": {"lower Ru": 91.9, "upper Zr2Si": 52.5}, "percent_that_must_reflect_for_want_of_a_channel_at_the_same_wavevector_of_this_cell": {"lower Ru": 84.0, "upper Zr2Si": 5.0}, "change_in_the_resistance_on_every_other_k_point_percent": 3.6}}, "range_across_methods_as_percent_of_their_mean": 20.3, "what_it_adds_to_a_via_of_10_by_10_nm_in_r²SCAN_ohm": 48.3, "specific_resistance_if_the_join_scattered_every_electron_at_random_from_r²SCAN's_leads_fOhm_m2": 1.99}, "adhesion": {"lower Ru | upper Zr2Si": {"work_of_adhesion_J_m2": {"r²SCAN": 4.2, "PBEsol": 4.33, "RPBE": 3.55}, "work_functions_of_the_parted_faces_in_r²SCAN_eV": {"lower half": 4.98, "upper half": 3.02}}}, "with_copper_for_comparison": {"Cu(111) | Ru(0001)": {"specific_resistance_fOhm_m2": {"r²SCAN": 1.05, "PBEsol": 1.06, "LAK": 1.04}, "work_of_adhesion_J_m2": {"r²SCAN": 3.33, "PBEsol": 3.56, "RPBE": 2.57}}, "Cu(111) | Zr-terminated Zr2Si(110)": {"specific_resistance_fOhm_m2": {"r²SCAN": 3.86, "PBEsol": 3.76, "LAK": 3.92}, "work_of_adhesion_J_m2": {"r²SCAN": 2.99, "PBEsol": 3.19, "RPBE": 2.36}}}, "bonds_and_charges_in_r²SCAN": {"lower Ru | upper Zr2Si": {"spacing_of_the_two_first_layers_A": 0.4, "their_ranges_of_heights_A": [0.03, 0.0], "pairs_of_the_two_materials": {"Ru-Si": {"shortest_A": 2.38, "within_3.07_A": {"per_nm2": 15.9, "mean_A": 2.42}}, "Ru-Zr": {"shortest_A": 2.83, "within_3.48_A": {"per_nm2": 47.8, "mean_A": 3.09}}}, "atoms_at_the_interface": {"lower Ru": {"Ru": {"atoms": 2, "mean_hirshfeld_moment_muB": 0.0}}, "upper Zr2Si": {"Zr": {"atoms": 1, "mean_hirshfeld_moment_muB": 0.0}}}}, "the leads' deeper relaxed planes": {"lower Ru": {"Ru": {"atoms": 8, "mean_hirshfeld_moment_muB": 0.0}}, "upper Zr2Si": {"Zr": {"atoms": 4, "mean_hirshfeld_moment_muB": 0.0}, "Si": {"atoms": 2, "mean_hirshfeld_moment_muB": 0.0}}}}, "notes": ["The first layers of the lower Ru and the upper Zr2Si interlock, with mean heights under 0.5 Å apart, so that interface has one mixed layer.", "r²SCAN found moments of up to 0.5 μB in the stack and 0.5 μB in the upper half, counting the slab's far faces.", "RPBE found moments of up to 0.2 μB in the stack and 0.2 μB in the upper half, counting the slab's far faces."], "structure": {"about": "The relaxed slab. Its first 8 atoms and its next 7 are perfect crystal, which the lower and the upper lead continue.", "cell_A": [[5.3962, 0.0, 0.0], [-2.7407, 4.6482, 0.0], [0.0, 0.0, 35.0]], "atoms_A": [["Ru", 0.002, -0.001, 8.637], ["Ru", -1.369, 2.323, 8.637], ["Ru", 2.7, -0.001, 8.637], ["Ru", 1.33, 2.323, 8.637], ["Ru", -1.386, 3.874, 6.5], ["Ru", -0.016, 1.55, 6.5], ["Ru", 1.312, 3.874, 6.5], ["Ru", 2.682, 1.55, 6.5], ["Zr", -0.732, 3.476, 22.283], ["Zr", 2.053, 1.885, 23.758], ["Zr", 4.618, 0.419, 23.758], ["Zr", -0.732, 3.476, 25.233], ["Si", 1.966, 3.476, 26.094], ["Si", 0.638, 1.152, 26.094], ["Zr", 3.336, 1.152, 26.955], ["Ru", 4.449, 0.403, 15.041], ["Ru", 2.256, 1.907, 15.013], ["Ru", -2.689, 4.628, 12.814], ["Ru", 4.036, 2.287, 12.949], ["Ru", 2.7, 0.038, 12.946], ["Ru", 1.207, 2.389, 12.853], ["Ru", -1.368, 3.859, 10.752], ["Ru", -0.031, 1.555, 10.75], ["Ru", 1.298, 3.882, 10.753], ["Ru", 2.664, 1.559, 10.758], ["Zr", -0.754, 3.504, 15.427], ["Si", 1.953, 3.464, 16.804], ["Si", 0.647, 1.175, 16.726], ["Zr", 3.342, 1.155, 17.578], ["Zr", -2.017, 4.228, 19.097], ["Zr", 0.549, 2.734, 19.104], ["Zr", 3.336, 1.153, 20.564], ["Si", 0.639, 1.153, 21.434], ["Si", 1.966, 3.477, 21.43]]}, "run_times": ["r²SCAN relaxation of a bulk crystal, in our DFT code (2 atoms): 7 s on 8 vCPUs (AMD EPYC).", "r²SCAN relaxation of a bulk crystal, in our DFT code (6 atoms): 15 s on 16 vCPUs (AMD EPYC).", "r²SCAN relaxation of the bulk crystals on their common plane lattice, in our DFT code (6 atoms): 69 s on 16 vCPUs (Intel Xeon).", "search for the stack's forms with the learned potentials PET-MAD-XS and PET-MAD, 2 runs (34 atoms): 289 to 312 s each on 16 vCPUs (AMD EPYC, Intel Xeon).", "r²SCAN relaxation of the stack, in our DFT code, 3 runs (34 to 35 atoms): 113 to 127 s each on 16 vCPUs (AMD EPYC, Intel Xeon).", "r²SCAN single point of a strained bulk crystal, in our DFT code (2 atoms): 39 s on 16 vCPUs (AMD EPYC).", "r²SCAN single point, in our DFT code, 3 runs (16 to 34 atoms): 174 to 570 s each on 16 vCPUs (AMD EPYC, Intel Xeon).", "r²SCAN relaxation of one of the parted halves, in our DFT code, 2 runs (16 to 20 atoms): 19 to 41 s each on 16 vCPUs (AMD EPYC, Intel Xeon).", "PBEsol relaxation of a bulk crystal, in our DFT code (2 atoms): 10 s on 8 vCPUs (AMD EPYC).", "PBEsol relaxation of a bulk crystal, in our DFT code (6 atoms): 10 s on 16 vCPUs (AMD EPYC 9R45).", "PBEsol single point, in our DFT code, 3 runs (16 to 34 atoms): 79 to 159 s each on 16 vCPUs (Intel Xeon).", "RPBE relaxation of a bulk crystal, in our DFT code (2 atoms): 7 s on 8 vCPUs (AMD EPYC).", "RPBE relaxation of a bulk crystal, in our DFT code (6 atoms): 32 s on 16 vCPUs (Intel Xeon Platinum 8259CL).", "RPBE single point, in our DFT code, 3 runs (16 to 34 atoms): 114 to 260 s each on 16 vCPUs (AMD EPYC, Intel Xeon).", "PBEsol single point of a strained bulk crystal, in our DFT code (2 atoms): 30 s on 16 vCPUs (AMD EPYC).", "RPBE single point of a strained bulk crystal, in our DFT code (2 atoms): 29 s on 16 vCPUs (AMD EPYC).", "r²SCAN transmission in our DFT code (69 atoms): 421 s on 16 vCPUs (AMD EPYC).", "PBEsol transmission in our DFT code, 2 runs (69 atoms): 509 to 3,753 s each on 16 vCPUs (AMD EPYC, Intel Xeon Platinum 8488C).", "LAK transmission in our DFT code (69 atoms): 767 s on 16 vCPUs (AMD EPYC)."]}